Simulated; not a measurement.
{"formula": "Tm", "space_group": "Fm-3m", "property": "Bader charges", "method": {"name": "r²SCAN, with Bader's analysis of the density", "program": "our DFT code", "known_error": "In our tests on ten compounds of lanthanides with 4f in the core, our DFT code's charge on the lanthanide was 0.03 to 0.08 e higher than VASP's, and no other element's differed by more."}, "notes": ["A Bader charge is not an oxidation state: in a salt it's usually smaller, and in an alloy it also counts how the atoms share the space.", "Our own script averages the atoms' charges, and gives any maximum of the density on a bond between two like atoms of a non-metal or metalloid to those atoms.", "Electrons between the atoms, as in an electride, count as an atom's unless the density has a maximum there.", "The remaining notes are on the crystal's structure and ground state.", "Tm is calculated as trivalent, with its 4f electrons held in the core, so their moment and levels are left out. Its PAW file is pslibrary's, regenerated with an added f projector that was set by agreement with VASP."], "structure": {"cell": {"a": 4.937}, "sites": [["Tm", "4a", 0, 0, 0]], "relaxed_in": "r²SCAN", "starting_structure": "a calculated one from the Materials Project"}, "values": {"mean_charges_e": {"Tm": 0.05}, "mean_basin_volumes_Å3": {"Tm": 29.7}, "electrons_outside_the_atoms_per_formula_unit": 0.05}, "ground_state": {"method": "r²SCAN", "program": "our DFT code", "energy_above_hull_meV_per_atom": 77, "magnetic_order_without_4f_moments": "none"}, "notes_on_the_results": {"notes": ["The density has maxima away from the nuclei, whose 0.05 electrons per formula unit belong to no atom.", "The remaining notes are on the crystal's structure and ground state.", "The crystal lies 77 meV per atom above another structure of this formula, a measured one (COD 1540058) in space group P6_3/mmc."]}, "run_times": {"this_property": ["Our DFT code, r²SCAN single point with Bader charges (1 atom, 19×19×19 k-mesh): 3 s on 4 vCPUs (AMD EPYC)."]}}